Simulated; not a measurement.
{"formula": "BaNi3Si2", "space_group": "P6_3/mmc", "property": "electric field gradients and quadrupole couplings", "method": {"name": "r²SCAN", "program": "our DFT code", "known_error": "In our tests on 74 crystals, 83 quadrupole couplings of various elements lay typically 10% from the measured ones, and within 25% four times in five, though small ones can be far off."}, "notes": ["The gradients are for atoms at rest. Vzz is the tensor's principal value of largest size. A coupling is the size of eQVzz/h, for the isotope's tabulated quadrupole moment Q (Stone, IAEA, INDC(NDS)-0833, 2021). A site's number counts its element's sites in the structure's order."], "caution": "Some of these results are doubtful; see the notes after them.", "values": {"sites": {"Ba": {"Vzz_1e21_V_per_m2": -20.6, "asymmetry": 0.0, "Vzz_axis": "along c (towards a neighbouring Ni)", "isotope": "137Ba", "quadrupole_coupling_size_MHz": 117, "highest_NQR_line_MHz": 58.7}, "Ni1": {"Vzz_1e21_V_per_m2": 1.08, "asymmetry": 0.0, "isotope": "61Ni", "quadrupole_coupling_size_MHz": 4.22, "highest_NQR_line_MHz": 2.11}, "Ni2": {"Vzz_1e21_V_per_m2": 1.18, "asymmetry": 0.0, "isotope": "61Ni", "quadrupole_coupling_size_MHz": 4.61, "highest_NQR_line_MHz": 2.3}, "Si": {"Vzz_1e21_V_per_m2": 1.49, "asymmetry": 0.0}}}, "structure": {"cell": {"a": 3.948, "c": 14.931}, "sites": [["Ba", "2b", 0, 0, 0.25], ["Ni", "2a", 0, 0, 0], ["Ni", "4f", "1/3", "2/3", 0.0733], ["Si", "4f", "1/3", "2/3", 0.5806]], "relaxed_in": "r²SCAN", "starting_structure": "a calculated one from the Alexandria database"}, "ground_state": {"method": "r²SCAN", "program": "our DFT code", "energy_above_hull_meV_per_atom": 41, "magnetic_order": "none"}, "notes_on_the_results": {"notes": ["The gradient at Ni1 and Ni2 is less sure than the known error says. In our repeats of gradients over 0.3 × 10²¹ V/m² that passed our other checks, our DFT code's and VASP's sizes differed by over a quarter at 17 of 48 sites of Ni and 12 of 44 of Ir, against 4% of all others.", "At Ni1, Ni2 and Si, a coarser mesh of k-points may change the gradient by up to a quarter, or by 0.04 × 10²¹ V/m² where it is small."]}, "run_times": {"this_property": ["Our DFT code, r²SCAN single point with electric field gradients (12 atoms, 1,280 k-points): 11 s on 16 vCPUs (AMD EPYC).", "Our DFT code, r²SCAN single point with electric field gradients (12 atoms, 676 k-points): 26 s on 4 vCPUs (AMD EPYC).", "Together these used 4.7 vCPU-minutes."]}}